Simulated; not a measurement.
{"formula": "Ca2Ag3Zn2", "space_group": "C2/m", "property": "Bader charges", "method": {"name": "r²SCAN, with Bader's analysis of the density", "program": "our DFT code", "known_error": "In our tests on over 100 crystals, our DFT code's and VASP's mean charges of an element differed by 0.01 e in the median, and by about 0.3 e at most, in perchlorates, where our DFT code's match a calculation with all the electrons."}, "notes": ["A Bader charge is not an oxidation state: in a salt it's usually smaller, and in an alloy it also counts how the atoms share the space.", "Our own script averages the atoms' charges, and gives any maximum of the density on a bond between two like atoms of a non-metal or metalloid to those atoms.", "Electrons between the atoms, as in an electride, count as an atom's unless the density has a maximum there."], "values": {"mean_charges_e": {"Ca": 1.37, "Ag": -0.7, "Zn": -0.32}, "mean_basin_volumes_Å3": {"Ca": 14.8, "Ag": 25.4, "Zn": 20.5}}, "structure": {"cell": {"a": 10.424, "b": 4.215, "c": 7.259, "beta": 112.92}, "sites": [["Ca", "4i", 0.3639, 0, 0.2371], ["Ag", "2a", 0, 0, 0], ["Ag", "4i", 0.1304, 0, 0.4355], ["Zn", "4i", 0.356, 0, 0.7895]], "relaxed_in": "r²SCAN", "starting_structure": "a calculated one from the Alexandria database"}, "ground_state": {"method": "r²SCAN", "program": "our DFT code", "energy_above_hull_meV_per_atom": 27, "magnetic_order": "none"}, "run_times": {"this_property": ["Our DFT code, r²SCAN single point with Bader charges (7 atoms, 672 k-points): 13 s on 16 vCPUs (AMD EPYC)."]}}